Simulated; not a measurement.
{"formula": "V2O3", "space_group": "P-1", "property": "dielectric response", "method": {"name": "r²SCAN+U (U = 1 eV on V) finite displacements for the vibrations and the Born charges, by forces and Berry phases, and HSE06 perturbation theory for the electronic permittivity, at 0 K, in its magnetic order", "program": "dft", "known_error": "In our tests of this method on magnetic insulators in which HSE06 gave a value, most of them with a U, the electronic permittivity was typically 5% from the measured one (12 crystals, whose mean errors reached 10%), and the static one typically 7% (15, many measured at room temperature, whose mean errors reached 21%)."}, "notes": ["Perturbation theory here doesn't take r²SCAN with spin, so the electronic permittivity is HSE06's, on the same structure.", "The indices and the reflectance, at normal incidence, hold well below the gap and above the vibrations, and the polarisability is by Clausius and Mossotti's relation. A single permittivity is a mean over directions, and the single index and the reflectance follow from the mean electronic permittivity. The principal indices are listed lowest first, and the birefringence is their spread.", "Tensors have x along a and y in the plane of a and b, and a Born tensor is that of the atom at its site's listed position, with a row for each direction of the field. An element's sites are numbered in the structure's order.", "The listed frequencies are harmonic, at Γ and transverse, with each degenerate set given once. Stability away from Γ wasn't calculated.", "The remaining notes are on the crystal's structure and ground state.", "In our tests on oxides, the gap in r²SCAN with a U missed measured ones by 0.5 eV on average, and was about as often too wide as too narrow.", "r²SCAN+U can choose the wrong magnetic order, or give one to a crystal that really has none.", "With a U, an order of the d orbitals can distort a crystal far more than it really does."], "caution": "Some of these results are doubtful; see the notes after them.", "structure": {"cell": {"a": 5.074, "b": 5.084, "c": 5.579, "alpha": 90.75, "beta": 116.88, "gamma": 119.15}, "sites": [["V", "1a", 0, 0, 0], ["V", "1g", 0, 0.5, 0.5], ["V", "2i", 0.3848, 0.1937, 0.5726], ["O", "2i", 0.1048, 0.8895, 0.7237], ["O", "2i", 0.1737, 0.7894, 0.275], ["O", "2i", 0.4922, 0.6044, 0.7204]], "relaxed_in": "r²SCAN+U (U = 1 eV on V)", "starting_structure": "a calculated one from the Alexandria database"}, "values": {"static_permittivity": 12.9, "electronic_permittivity": 5.19, "ionic_permittivity": 7.71, "refractive_index": 2.28, "principal_refractive_indices": [2.189, 2.232, 2.405], "birefringence": 0.216, "reflectance_below_the_gap": 0.152, "electronic_polarisability_Å3_per_formula_unit": 7.44, "static_permittivity_tensor": [[14.6, -2.0, -0.7], [-2.0, 11.4, -0.6], [-0.7, -0.6, 12.7]], "electronic_permittivity_tensor": [[5.62, -0.32, 0.02], [-0.32, 5.14, -0.03], [0.02, -0.03, 4.8]], "born_charges_e": [{"site": "V1", "mean": 3.86, "tensor": [[3.43, -0.31, -0.32], [-0.15, 2.95, -0.22], [-0.31, -0.51, 5.19]]}, {"site": "V2", "mean": 3.45, "tensor": [[4.44, -0.44, -0.06], [-0.4, 3.51, 0.28], [-0.09, 0.24, 2.38]]}, {"site": "V3", "mean": 3.33, "tensor": [[3.79, -0.12, -0.11], [-0.31, 3.58, -0.04], [0.12, 0.05, 2.62]]}, {"site": "O1", "mean": -2.37, "tensor": [[-2.87, 0.03, 0.82], [0.17, -2.05, -0.11], [1.02, -0.05, -2.19]]}, {"site": "O2", "mean": -2.35, "tensor": [[-2.49, 0.56, -0.14], [0.42, -2.37, 0.59], [-0.55, 0.82, -2.19]]}, {"site": "O3", "mean": -2.27, "tensor": [[-2.37, -0.09, -0.38], [-0.01, -2.4, -0.47], [-0.4, -0.69, -2.03]]}], "infrared_active_frequencies_cm-1": [206, 230, 256, 303, 314, 355, 377, 397, 436, 450, 478, 503, 529, 556, 585], "permittivity_that_each_adds": [0.19, 0.04, 0.08, 0.05, 0.22, 1.21, 0.99, 0.04, 0.28, 1.17, 1.84, 0.98, 0.01, 0.22, 0.37], "other_optical_frequencies_cm-1": [237, 287, 312, 368, 380, 422, 437, 472, 508, 534, 563, 658], "highest_polar_longitudinal_frequency_cm-1": 731}, "ground_state": {"method": "r²SCAN+U", "program": "dft", "energy_above_hull_meV_per_atom": 62, "magnetic_order": "antiferromagnetic"}, "notes_on_the_results": {"notes": ["Of the 7.71 that the ions add to the mean permittivity, 1.84 comes from the vibration at 478 cm⁻¹ (kinetic energy 78% O and 22% V), 1.21 from that at 355 cm⁻¹ (57% V and 43% O) and 1.17 from that at 450 cm⁻¹ (52% O and 48% V). The lowest vibration that adds 0.1 or more is at 206 cm⁻¹ (95% V), and adds 0.19. The polar vibrations' mean frequency, weighted by what each adds and taken over inverse squares, is 404 cm⁻¹.", "The lowest optical vibration's kinetic energy is 95% V, and the highest one's 100% O.", "Where the gap without exact exchange is narrow or closed, as it is here, HSE06's electronic permittivity can be far off.", "Whether it has a gap depends on its magnetic state, since it is a metal in at least one other that was tried.", "The structure's symmetry forbids piezoelectricity.", "For comparison, the crystal was relaxed again and calculated wholly in PBEsol, with a U of 2.4 eV on V. Its volume there is 0.9% smaller. Its gap on the k-mesh is then 0.90 eV. That gives a mean electronic permittivity of 7.66 and a static one of 14.8, with the lowest vibration at 210 cm⁻¹. That relaxation, and any run in PBEsol with phonons or Berry phases, count in this record's times, but not in its values.", "The remaining notes are on the crystal's structure and ground state.", "The crystal's relaxation began in space group R-3 with 10 atoms in the primitive cell, and didn't keep that symmetry.", "The crystal lies 62 meV per atom above another structure of this formula, a measured one (COD 1532125) in space group C2/c.", "Against the structure on which the magnetic orders were first compared, the lowest one's relaxation strains the crystal by up to 1.1% and shifts atoms by up to 0.05 Å."]}, "run_times": {"this_property": ["r²SCAN+U finite-difference Γ-point phonons with their ground state (20 atoms, 108 k-points, spin-polarised): 29 min on 16 vCPUs (Intel Xeon).", "r²SCAN+U single point with Berry-phase polarisation, 31 runs (20 atoms, 245 k-points, spin-polarised): 50 s to 3.1 min each on 16 vCPUs (Intel Xeon), summing to 69 min.", "HSE06 single point (20 atoms, 36 k-points, spin-polarised): 28 min on 16 vCPUs (Intel Xeon).", "HSE06 DFPT permittivity and Born charges with their ground state (20 atoms, 36 k-points, further k-points of its own for the field's response, spin-polarised): 6.7 min on 32 vCPUs (Intel Xeon).", "PBEsol+U single point, 4 runs (20 atoms, spin-polarised): from 11 s (24 k-points, light settings) to 29 s (48 k-points) on 4 vCPUs (Intel Xeon), summing to 78 s.", "PBEsol+U single point, 2 runs (20 atoms, 192 k-points, spin-polarised): 40 to 43 s each on 16 vCPUs (Intel Xeon).", "PBEsol+U search for the lowest filling of the orbitals, 2 runs (20 atoms, 12 k-points, spin-polarised, light settings): 11 to 85 s each on 4 vCPUs (Intel Xeon).", "PBEsol+U relaxation (20 atoms, 90 k-points, spin-polarised, 11 steps): 33 s on 16 vCPUs (Intel Xeon).", "PBEsol+U single point with band energies, 3 runs (20 atoms, 192 k-points, spin-polarised): from 28 s (bands at 37 k-points) to 54 s (bands at 305 k-points) on 16 vCPUs (Intel Xeon), summing to 1.9 min.", "PBEsol+U DFPT Γ-point phonons, permittivity and Born charges with their ground state (20 atoms, 108 k-points, 144-point k-mesh for the field's response in a reduced basis, spin-polarised): 43 min on 16 vCPUs (AMD EPYC).", "Together these used 50 vCPU-hours."]}}